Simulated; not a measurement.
{"formula": "Ca4TiN4", "space_group": "P-1", "property": "Bader charges", "method": {"name": "r²SCAN, with Bader's analysis of the density", "program": "our DFT code", "known_error": "In our tests on over 100 crystals, our DFT code's and VASP's mean charges of an element differed by 0.01 e in the median, and by about 0.3 e at most, in perchlorates, where our DFT code's match a calculation with all the electrons."}, "notes": ["A Bader charge is not an oxidation state: in a salt it's usually smaller, and in an alloy it also counts how the atoms share the space.", "Our own script averages the atoms' charges, and gives any maximum of the density on a bond between two like atoms of a non-metal or metalloid to those atoms.", "The remaining notes are on the crystal's structure and ground state.", "The gap in r²SCAN is typically 20 to 30% too narrow, by our tests."], "structure": {"cell": {"a": 5.972, "b": 6.008, "c": 8.957, "alpha": 71.68, "beta": 79.55, "gamma": 67.97}, "sites": [["Ca", "2i", 0.2287, 0.4204, 0.3231], ["Ca", "2i", 0.2358, 0.9542, 0.1063], ["Ca", "2i", 0.2611, 0.7703, 0.5188], ["Ca", "2i", 0.2706, 0.5191, 0.9273], ["Ti", "2i", 0.284, 0.1523, 0.7435], ["N", "2i", 0.0295, 0.2916, 0.8898], ["N", "2i", 0.1186, 0.1674, 0.5718], ["N", "2i", 0.482, 0.3649, 0.696], ["N", "2i", 0.487, 0.824, 0.8639]], "relaxed_in": "r²SCAN", "starting_structure": "a measured one from the Crystallography Open Database"}, "values": {"mean_charges_e": {"Ca": 1.43, "Ti": 1.91, "N": -1.9}, "mean_basin_volumes_Å3": {"Ca": 13.3, "Ti": 9.0, "N": 19.7}}, "ground_state": {"method": "r²SCAN", "program": "our DFT code", "energy_above_hull_meV_per_atom": 0, "magnetic_order": "none"}, "run_times": {"this_property": ["Our DFT code, r²SCAN single point with Bader charges (18 atoms, 144 k-points): 8 s on 16 vCPUs (AMD EPYC)."]}}